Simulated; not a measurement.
{"formula": "TbNi(SO4)(OH)3", "space_group": "P2_12_12_1", "property": "dielectric response", "method": {"name": "r²SCAN+U (U = 2.4 eV on Ni) finite displacements for the vibrations and the Born charges, by forces and Berry phases, and HSE06 perturbation theory for the electronic permittivity, at 0 K, in its magnetic order", "program": "our DFT code", "known_error": "In our tests of this method on magnetic insulators in which HSE06 gave a value, most of them with a U, the electronic permittivity was typically 5% from the measured one (12 crystals, whose mean errors reached 10%), and the static one typically 7% (15, many measured at room temperature, whose mean errors reached 21%), but no tested crystal was molecular or hydrogen-bonded or had 4f in the core."}, "notes": ["Perturbation theory here doesn't take r²SCAN with spin, so the electronic permittivity is HSE06's, on the same structure.", "Harmonic stretches of bonds to H lie several per cent above the real ones.", "Any group that turns in the real crystal, and would add to the static permittivity, is held here in one orientation.", "The indices and the reflectance, at normal incidence, hold well below the gap and above the vibrations, and the polarisability is by Clausius and Mossotti's relation. A single permittivity is a mean over directions, and the single index and the reflectance follow from the mean electronic permittivity. The principal indices are listed lowest first, and the birefringence is their spread.", "Tensors have x along a and y in the plane of a and b, and a Born tensor is that of the atom at its site's listed position, with a row for each direction of the field. An element's sites are numbered in the structure's order.", "The listed frequencies are harmonic, at Γ and transverse, with each degenerate set given once. Stability away from Γ wasn't calculated.", "The static permittivity is for a cell that keeps its shape, so it leaves out any part from a piezoelectric strain.", "The remaining notes are on the crystal's structure and ground state.", "A real form can lie above another if it is made at high pressure or temperature. DFT can also misrank two forms, as r²SCAN puts rutile above anatase, and hcp Co above bcc.", "Tb is calculated as trivalent, with its 4f electrons held in the core, so their moment and levels are left out. Its PAW file is pslibrary's, regenerated with an added f projector that was set by agreement with VASP.", "Tb's filled 4f level can really lie above the anions' bands, and narrow the gap greatly.", "In our tests on oxides of divalent Mn or Ni, the gap in r²SCAN with a U was mostly too narrow, by up to 1.8 eV.", "r²SCAN+U can choose the wrong magnetic order, or give one to a crystal that really has none."], "caution": "The crystal's structure or ground state is in some doubt; see the notes after the results.", "values": {"static_permittivity": 7.45, "electronic_permittivity": 2.8, "ionic_permittivity": 4.65, "refractive_index": 1.67, "principal_refractive_indices": [1.654, 1.679, 1.684], "birefringence": 0.031, "reflectance_below_the_gap": 0.063, "electronic_polarisability_Å3_per_formula_unit": 12.0, "static_permittivity_tensor": [[7.44, 0, 0], [0, 8.12, 0], [0, 0, 6.8]], "electronic_permittivity_tensor": [[2.82, 0, 0], [0, 2.84, 0], [0, 0, 2.73]], "born_charges_e": [{"site": "Tb", "mean": 3.84, "tensor": [[4.06, -0.04, -0.23], [0.12, 3.97, -0.04], [0.08, -0.36, 3.48]]}, {"site": "Ni", "mean": 1.99, "tensor": [[2.11, -0.05, -0.03], [0.03, 2.14, 0.12], [0.21, 0.06, 1.73]]}, {"site": "H1", "mean": 0.38, "tensor": [[0.33, 0, -0.1], [-0.01, 0.44, 0.01], [-0.08, 0, 0.37]]}, {"site": "H2", "mean": 0.41, "tensor": [[0.41, -0.02, -0.08], [0, 0.5, -0.04], [-0.1, -0.06, 0.33]]}, {"site": "H3", "mean": 0.37, "tensor": [[0.34, -0.01, -0.01], [-0.02, 0.38, 0.06], [-0.01, 0.07, 0.38]]}, {"site": "S", "mean": 3.88, "tensor": [[3.66, -0.2, -0.23], [0.1, 3.68, 0.09], [0.21, -0.01, 4.31]]}, {"site": "O1", "mean": -1.58, "tensor": [[-2.27, 0.59, -0.13], [0.6, -1.22, 0.1], [-0.14, 0.04, -1.25]]}, {"site": "O2", "mean": -1.47, "tensor": [[-1.42, -0.16, 0.32], [-0.17, -1.84, 0.12], [0.32, 0.06, -1.17]]}, {"site": "O3", "mean": -1.49, "tensor": [[-1.45, -0.1, 0.38], [-0.16, -1.89, 0.12], [0.37, 0.11, -1.13]]}, {"site": "O4", "mean": -1.65, "tensor": [[-1.95, 0.71, -0.5], [0.7, -1.68, 0.44], [-0.41, 0.36, -1.31]]}, {"site": "O5", "mean": -1.72, "tensor": [[-1.07, -0.1, 0.31], [-0.16, -1.35, 0.71], [0.46, 0.79, -2.75]]}, {"site": "O6", "mean": -1.33, "tensor": [[-1.47, -0.01, 0.04], [0.01, -1.46, 0.08], [-0.01, 0.08, -1.05]]}, {"site": "O7", "mean": -1.63, "tensor": [[-1.29, 0.1, 0.02], [0.01, -1.67, 0.82], [-0.03, 0.9, -1.92]]}], "infrared_active_frequencies_cm-1": [52, 63, 72, 95, 97, 109, 122, 124, 129, 130, 135, 139, 148, 151, 153, 159, 163, 165, 177, 181, 182, 186, 194, 199, 209, 215, 217, 222, 232, 234, 236, 248, 249, 254, 255, 286, 304, 319, 329, 340, 340, 348, 354, 357, 357, 363, 366, 371, 385, 386, 402, 411, 436, 441, 444, 446, 448, 448, 449, 460, 467, 469, 473, 476, 495, 498, 568, 570, 571, 605, 607, 608, 613, 614, 614, 616, 620, 625, 663, 670, 675, 758, 765, 767, 770, 773, 773, 793, 798, 810, 862, 871, 876, 987, 998, 998, 1076, 1087, 1102, 1143, 1144, 1145, 1162, 1189, 1238, 3751, 3751, 3752, 3773, 3774, 3775, 3796, 3797, 3800], "permittivity_that_each_adds": [0.08, 0.04, 0.02, 0.01, 0.06, 0.22, 0.0, 0.18, 0.02, 0.02, 0.83, 0.1, 0.2, 0.02, 0.12, 0.0, 0.02, 0.04, 0.06, 0.03, 0.03, 0.35, 0.0, 0.0, 0.19, 0.05, 0.0, 0.0, 0.0, 0.04, 0.01, 0.09, 0.01, 0.05, 0.02, 0.17, 0.05, 0.01, 0.01, 0.0, 0.04, 0.02, 0.0, 0.01, 0.22, 0.01, 0.02, 0.02, 0.01, 0.03, 0.06, 0.0, 0.02, 0.06, 0.0, 0.0, 0.0, 0.01, 0.02, 0.01, 0.0, 0.0, 0.03, 0.0, 0.01, 0.01, 0.0, 0.21, 0.01, 0.03, 0.03, 0.01, 0.01, 0.02, 0.0, 0.0, 0.01, 0.0, 0.05, 0.0, 0.0, 0.0, 0.0, 0.0, 0.03, 0.01, 0.0, 0.01, 0.0, 0.01, 0.09, 0.01, 0.0, 0.03, 0.0, 0.0, 0.05, 0.03, 0.0, 0.03, 0.01, 0.09, 0.0, 0.05, 0.0, 0.0, 0.0, 0.0, 0.0, 0.0, 0.0, 0.0, 0.0, 0.0], "other_optical_frequencies_cm-1": [45, 98, 111, 117, 122, 137, 156, 175, 176, 192, 195, 239, 289, 304, 322, 330, 360, 402, 411, 438, 445, 472, 474, 575, 600, 613, 617, 655, 764, 776, 804, 862, 998, 1092, 1143, 1161, 3751, 3774, 3797], "highest_polar_longitudinal_frequency_cm-1": 3800}, "structure": {"cell": {"a": 6.19, "b": 6.52, "c": 13.316}, "sites": [["Tb", "4a", 0.2249, 0.1868, 0.4231], ["Ni", "4a", 0.0352, 0.2573, 0.9951], ["H", "4a", 0.0507, 0.0393, 0.6192], ["H", "4a", 0.0869, 0.9612, 0.1013], ["H", "4a", 0.1989, 0.7511, 0.3481], ["S", "4a", 0.2201, 0.525, 0.6823], ["O", "4a", -0.002, 0.9389, 0.8059], ["O", "4a", 0.0068, 0.562, 0.9474], ["O", "4a", 0.0244, 0.9541, 0.035], ["O", "4a", 0.1327, 0.6353, 0.1449], ["O", "4a", 0.1984, 0.3971, 0.2785], ["O", "4a", 0.2067, 0.8271, 0.4099], ["O", "4a", 0.2166, 0.6986, 0.6077]], "relaxed_in": "r²SCAN+U (U = 2.4 eV on Ni)", "starting_structure": "a measured one from the Crystallography Open Database"}, "ground_state": {"method": "r²SCAN+U", "program": "our DFT code", "energy_above_hull_meV_per_atom": 8, "magnetic_order_without_4f_moments": "ferromagnetic", "kind_of_order_is_decided_in_this_method": false}, "notes_on_the_results": {"notes": ["Of the 4.65 that the ions add to the mean permittivity, 0.83 comes from the vibration at 135 cm⁻¹ (kinetic energy 59% O, 22% Tb and 13% S). The lowest vibration that adds 0.1 or more is at 109 cm⁻¹ (41% O, 33% Tb and 16% Ni), and adds 0.22. The polar vibrations' mean frequency, weighted by what each adds and taken over inverse squares, is 171 cm⁻¹. That leaves out those under 63 cm⁻¹, which together add only 0.08.", "The lowest optical vibration's kinetic energy is 48% Tb, 29% O and 17% Ni, and the highest one's 94% H.", "For comparison, the crystal was relaxed again and calculated wholly in PBEsol, with a U of 6.2 eV on Ni. Its volume there is 0.3% smaller. Its gap on the k-mesh is then 3.94 eV. That gives a mean electronic permittivity of 3.07 and a static one of 8.17, with the lowest vibration at 42 cm⁻¹. That relaxation, and any run in PBEsol with phonons or Berry phases, count in this record's times, but not in its values.", "The remaining notes are on the crystal's structure and ground state.", "The crystal lies 8 meV per atom above another structure of this formula, a measured one (COD 1508439) in space group Pnma.", "The magnetic order is undecided, since the lowest states are too close to rank with confidence."]}, "run_times": {"this_property": ["Our DFT code, r²SCAN+U finite-difference Γ-point phonons with their ground state (52 atoms, 18 k-points, spin-polarised): 97 min on 16 vCPUs (Intel Xeon).", "Our DFT code, r²SCAN+U single point with Berry-phase polarisation, 79 runs (52 atoms, 32 k-points, spin-polarised): 53 s to 4.6 min each on 16 vCPUs (Intel Xeon), summing to 2.2 h.", "Our DFT code, HSE06 single point (52 atoms, 8 k-points, spin-polarised): 11 min on 16 vCPUs (Intel Xeon).", "Our DFT code, HSE06 DFPT permittivity and Born charges with their ground state (52 atoms, 8 k-points, spin-polarised): 49 min on 32 vCPUs (Intel Xeon).", "Our DFT code, PBEsol+U single point (52 atoms, 18 k-points, spin-polarised): 3.0 min on 4 vCPUs (Intel Xeon).", "Our DFT code, PBEsol+U single point (52 atoms, 72 k-points, spin-polarised): 2.5 min on 16 vCPUs (Intel Xeon).", "Our DFT code, PBEsol+U relaxation (52 atoms, 18 k-points, spin-polarised, 13 steps): 6.8 min on 16 vCPUs (Intel Xeon).", "Our DFT code, PBEsol+U single point with band energies, 3 runs (52 atoms, 72 k-points, spin-polarised): from 2.4 min (bands at 20 k-points) to 3.4 min (bands at 51 k-points) on 16 vCPUs (Intel Xeon), summing to 9.0 min.", "Our DFT code, PBEsol+U DFPT Γ-point phonons, permittivity and Born charges with their ground state (52 atoms, 18 k-points, spin-polarised): 2.7 h on 16 vCPUs (Intel Xeon).", "Together these used 137 vCPU-hours."]}}